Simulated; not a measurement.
{"material": "amorphous In₉₀Zn₁₀ oxide", "nominal_atomic_percent": {"In": 36.73, "O": 59.18, "Zn": 4.08}, "how_its_cells_were_made": "The learned potential PET-MAD-S 1.6 cooled 6 melts of about 98 atoms (starting temperature 3000 to 3600 K) at 71 to 600 K/ps, with its pressure corrected to DFT's, to 45% of their starting temperature, and then to 300 K in a few ps. VASP, in r²SCAN+rVV10 without spin, then relaxed each glass's atoms and volume at 0 K. Springs kept the hot anions from pairing. So fast a quench leaves more disorder than a real glass has, and the composition may really crystallise or unmix.", "cell": "Number 5 of 6. One cell's values scatter about the glass's.", "atoms_in_the_cell": {"In": 36, "O": 58, "Zn": 4}, "structure": {"method": "A learned potential's quench, last relaxed in r²SCAN+rVV10 by our DFT code.", "cubic_cell_side_angstrom": 10.968, "positions_angstrom": {"In": [[1.79, 6.61, 2.15], [2.03, 9.82, 7.44], [5.07, 9.79, 5.15], [10.16, 6.73, 4.26], [2.52, 5.37, 5.34], [4.65, 7.69, 7.24], [7.88, 8.45, 9.69], [4.71, 9.57, 1.61], [2.77, 0.95, 4.31], [6.42, 2.47, 8.53], [10.41, 8.83, 1.25], [7.75, 9.12, 3.01], [8.35, 3.83, 3.72], [2.05, 8.81, 4.27], [7.83, 10.33, 6.72], [6.18, 3.54, 0.73], [6.57, 1.15, 3.58], [1.56, 2.24, 7.58], [10.06, 4.54, 7.36], [10.97, 0.84, 2.17], [3.4, 3.71, 2.24], [7.2, 5.59, 9.33], [0.05, 10.88, 9.88], [3.3, 1.58, 10.32], [10.44, 7.61, 7.85], [1.36, 5.16, 10.1], [5.16, 6.36, 3.63], [0.41, 3.37, 4.2], [8.04, 0.25, 0.46], [9.36, 2.87, 9.92], [5.08, 10.27, 9.14], [4.0, 4.67, 8.46], [7.48, 6.87, 5.95], [5.56, 3.47, 5.25], [2.3, 8.74, 10.48], [9.59, 5.87, 0.73]], "O": [[9.71, 3.63, 5.51], [4.04, 4.43, 4.14], [3.17, 6.15, 9.74], [3.75, 10.05, 3.46], [0.76, 9.0, 8.95], [7.36, 2.42, 5.09], [3.08, 6.98, 3.85], [1.72, 3.47, 5.9], [4.31, 2.42, 0.94], [5.62, 4.15, 9.74], [1.91, 2.33, 3.0], [0.52, 7.09, 0.43], [3.55, 8.86, 8.7], [9.37, 9.76, 10.43], [3.49, 6.01, 6.94], [6.51, 10.74, 1.99], [8.59, 7.77, 1.38], [10.55, 4.32, 10.74], [3.32, 9.06, 5.98], [5.03, 5.31, 1.68], [5.6, 7.7, 5.26], [0.45, 8.01, 3.07], [6.83, 2.92, 2.56], [8.56, 8.02, 4.53], [7.45, 2.12, 10.58], [10.12, 1.33, 0.18], [2.47, 3.35, 9.2], [8.55, 8.62, 7.65], [5.12, 3.46, 7.19], [0.89, 5.42, 4.05], [0.61, 8.73, 6.08], [4.74, 1.44, 4.65], [6.13, 7.21, 10.37], [9.96, 2.39, 3.08], [1.81, 0.61, 9.02], [1.05, 10.73, 3.75], [5.81, 9.68, 7.22], [1.84, 0.6, 6.24], [2.08, 4.84, 1.18], [4.73, 1.28, 8.88], [0.54, 5.79, 8.19], [3.32, 7.91, 1.11], [8.24, 3.99, 8.42], [0.98, 10.18, 0.73], [10.53, 2.55, 8.12], [6.34, 6.48, 7.65], [9.54, 6.31, 6.31], [5.97, 8.0, 2.44], [3.76, 10.46, 10.93], [9.46, 0.3, 5.89], [6.69, 9.99, 10.34], [6.79, 5.23, 4.61], [9.06, 6.73, 9.57], [7.8, 1.15, 7.81], [9.42, 5.38, 2.83], [9.27, 10.44, 2.19], [7.66, 5.07, 0.47], [6.99, 10.35, 4.68]], "Zn": [[8.9, 2.05, 6.4], [4.41, 6.44, 0.18], [0.0, 10.48, 5.36], [6.85, 6.75, 1.19]]}}, "density": {"method": "The volume that VASP's r²SCAN+rVV10 gave after the learned potential's quench.", "known_error": "It was 4% from the measured density (root mean square) in 45 oxide glasses and dense films.", "g_per_cm3": 6.7}, "thermal_conductivity": {"method": "Calculated by the harmonic theory of Allen and Feldman, in r²SCAN+rVV10 without spin, by our plane-wave PAW DFT code. That relaxed the cell's atoms again at its volume, to 0.003 eV/Å, and found its force constants by perturbation theory, at 500 eV and Γ. They were interpolated to 4×4×4 wavevectors, with the long-ranged forces of the Born charges. A mode's diffusivity sums its couplings to the others by the heat flux, and we gave that sum's delta function a Gaussian's standard deviation of 0.99 meV, which is four spacings of the lower half of the modes. The modes have Bose–Einstein statistics, and the structure is frozen at every temperature. Anharmonicity, the long free paths of sound waves, any electrons' heat and a film's interfaces are left out.", "known_error": "It usually reads low, and it failed its check on films. For about 55 bulk oxide glasses at room temperature, it gave a median 0.8 of the measured value, and 0.65 to 1.1 for eight in ten. About a quarter of those were measured as diffusivities, which we multiplied by our own heat capacities. For 19 oxide and nitride films the median was 0.8 too, but that range was 0.5 to 1.6, and it predicted the changes between one laboratory's films no better than assuming none. In–Zn and In–Ga–Zn oxides read 0.45 to 0.75, and no oxide of Hf or Zr could be checked. Other temperatures are nearly unchecked, and the cold values can be much lower still, as Si₃N₄'s was at 100 K.", "cautions": ["Some of these results are doubtful; see the notes after them."], "at_300_k_w_per_m_k": 0.809, "along_x_y_and_z_at_300_k_w_per_m_k": [0.855, 0.812, 0.76], "by_temperature_w_per_m_k": {"100 K": 0.471, "150 K": 0.61, "200 K": 0.703, "250 K": 0.766, "300 K": 0.809, "400 K": 0.859, "500 K": 0.886, "600 K": 0.902}, "notes_on_the_results": {"cautions": ["In this cell, the Bragg reflections are near or over our limit for a glass, so there may be some crystalline order."]}}, "dielectric_response": {"method": "Perturbation theory in r²SCAN+rVV10 by our DFT code, on a shifted 2×2×2 mesh, with the ions' part from the harmonic modes at Γ. One soft mode can dominate that part in a cell.", "known_error": "These weren't themselves checked against measurements. In 356 oxide cells both constants were a median 2% above those of a method in VASP, whose static constant erred by about 25% against measured oxides. That one was 1.6 to 1.8 times too high for five of nine films with much La or Zr, and only 0.4 to 0.6 of the four highest measured constants, those of Nb₂O₅, SrTa₂O₆, LaLuO₃ and a bismuth borate.", "electronic_dielectric_constant": 4.49, "static_dielectric_constant": 17.5, "mean_born_charges_e": {"In": 3.23, "O": -2.15, "Zn": 2.09}}, "notes_on_the_results": {"remarks": ["1 of the 6 melts showed Bragg peaks at first, and ended amorphous only when cooled again, faster."]}, "run_times": ["r²SCAN+rVV10 relaxation, perturbation theory with a field and Allen–Feldman sums in our DFT code (98 atoms): 722 s on 16 vCPUs (AMD EPYC)."]}